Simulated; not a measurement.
{"formula": "SrCaAg2", "space_group": "Pmma", "property": "optical response and colour of a metal", "method": {"name": "r²SCAN", "program": "dft", "known_error": "In our tests on 21 metals, its reflectance near 633 nm missed the measured one by 4 percentage points in the median, but by 19 to 28 in copper, TiN and AuAl₂, and in an earlier test by 38 in VN."}, "notes": ["The spectrum is that of independent particles, without local fields or spin–orbit coupling. The free electrons' damping isn't calculated, but taken as 0.1 eV. The transitions between bands are smeared by 0.1 eV, and their lifetimes, which would smooth peaks and dips, are left out.", "A reflectance is a flat surface's at normal incidence, and the colour is that of its mirror reflection in daylight. They and ε are means over polarisations. The film is free-standing and has that mean ε, and the sunlight is AM1.5G. The sphere is far smaller than the wavelength, and a value for a range is a mean over photon energy.", "r²SCAN puts the filled d bands of Ag too high, so any transitions from them begin too low, in a true metal by some tenths of an eV.", "The lowest plasmon is taken as the first energy at which ε₁ rises through zero with an ε₂ under 2, or under 5 if that zero is sharp. The strongest peak of energy loss can lie far higher."], "structure": {"cell": {"a": 4.698, "b": 4.27, "c": 11.67}, "sites": [["Sr", "2e", 0.25, 0, 0.1491], ["Ca", "2f", 0.25, 0.5, 0.6316], ["Ag", "2e", 0.25, 0, 0.4319], ["Ag", "2f", 0.25, 0.5, 0.9274]], "relaxed_in": "r²SCAN", "starting_structure": "a calculated one, made by putting other elements into a structure from the Materials Project or the Crystallography Open Database and relaxing it with the learned potential PET-OMat"}, "values": {"unscreened_plasma_energy_of_free_electrons_eV": 4.23, "least_unscreened_plasma_energy_over_polarisations_eV": 3.7, "polarisation_of_plasmon_and_onset": "along a", "lowest_plasmon_eV": 7.94, "interband_onset_eV": null, "reflectance_percent": {"450 nm": 63, "550 nm": 64, "633 nm": 66, "650 nm": 66}, "permittivity_at_633_nm": {"ε1": -9.2, "ε2": 10}, "interband_ε2": {"0.5 eV": 43, "0.75 eV": 41, "1 eV": 24, "1.25 eV": 15, "1.5 eV": 12, "2 eV": 9.3, "3 eV": 3.2, "5 eV": 2.5}, "plasmonic_quality_−ε1/ε2_at_633_nm": 0.92, "colour_CIELAB": {"L*": 84, "a*": 3, "b*": 1, "C*": 3}, "sunlight_absorbed_by_an_opaque_piece_percent": 32, "daylight_through_a_10_nm_film_percent": 45, "width_of_hyperbolic_range_eV": 0.0, "absorption_of_a_small_sphere_in_water_um2_per_um3": {"400 to 700 nm": 43, "700 to 1350 nm": 6.8}, "mean_interband_ε2_from_800_to_2500_nm": 26}, "ground_state": {"method": "r²SCAN", "program": "dft", "energy_above_hull_meV_per_atom": 9, "magnetic_order": "none"}, "notes_on_the_results": {"notes": ["The free electrons' plasma energy is 4.23 eV (5.1 along a, 3.7 along b and 3.7 along c). The plasmon is given for light polarised along a, where the crystal conducts best. That polarisation's ε₁ first rises through zero at 4.39 eV, but with an ε₂ of 2.1 that is too damped to count as a plasmon. With such a loss a zero counts only if its width is under a fifth of its energy, and this one's width is 2.47 eV. The lowest zero that is sharp, or has little loss, is the plasmon at 7.94 eV. By axis, the lowest plasmons are: 7.94 eV (a zero at 4.39 eV is too damped) along a, 4.04 eV along b and 4.45 eV along c.", "Up to 8 eV, the mean ε₂ of the transitions between bands has a local peak of 3.3 at 5.5 eV. For light polarised along a, the ε₂ of the transitions between bands is already over 1 at 0.3 eV, the lowest energy that is looked at, so no onset is given. A clear window, in which it stays under 1 just above the plasmon, is looked for only where the plasmon lies under 5 eV.", "At 633 nm, depending on the polarisation, it reflects 66% along a, 63% along b and 69% along c, a contrast of 6 points.", "Between 0.5 and 5 eV, a small sphere of it in water absorbs with its most prominent peak at 3.28 eV, where its cross-section for each volume is 134 μm² per μm³ and ε is −3.1 + 2.1i for the polarisation that absorbs most. The sphere's plasmon needs ε₁ near −3.5 and a small ε₂.", "From 5.67 eV to 6.59 eV, ε₁ is negative for one polarisation and positive for another, and that is the widest of several such stretches. But to count as hyperbolic it has to be larger in size than ε₂ in both, and no such range is 0.05 eV wide. Within that stretch it comes nearest at 6.12 eV, where ε is 0.07 + 2.7i along a, 0.59 + 3.4i along b and −0.44 + 2.6i along c."]}, "run_times": {"this_property": ["r²SCAN single point with independent-particle optics (8 atoms, 270 k-points, 135-point k-mesh for the optics, 144 bands, k·p interpolation between the k-points): 88 s on 4 vCPUs (AMD EPYC)."]}}